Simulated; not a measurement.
{"formula": "TlCoZrSe3", "space_group": "P2_1/m", "property": "refractive index and optical absorption", "method": {"name": "r²SCAN+rVV10 by independent particles, moved to HSE06's gap, without excitons, local fields, phonons or spin–orbit coupling", "program": "dft", "known_error": "We have no test on magnets, and in our tests on 54 other crystals with direct gaps over 1.2 eV, it missed the refractive index measured below the gap by 3% on average."}, "notes": ["In a magnet one shift for all transitions is crude, and those within an ion's own shell, which colour many such crystals, are missing. If p, d or f levels of Tl form a band edge, spin–orbit coupling mixes them, which can brighten a weak or forbidden transition, though not one that parity forbids, and can shrink the spread between polarisations.", "HSE06 can open a false gap in a magnetic chalcogenide, pnictide or intermetallic compound of V, Cr, Fe, Co or Ni that is really a metal, or make a real gap far too wide: in one of our tests three times the measured one.", "The onsets share the error of HSE06's gap. In our tests on 44 magnetic insulators of 3d metals, HSE06 missed the measured gap, mostly an edge of absorption, by 0.7 eV on average, and was usually too wide.", "The remaining notes are on the crystal's structure and ground state.", "r²SCAN's large moments can open a gap in a chalcogenide or pnictide of Fe, Co or Ni that is really a metal, as FeSe is, though a real gap may also be over twice as wide.", "r²SCAN+rVV10 can choose the wrong magnetic order, or give one to a crystal that really has none.", "r²SCAN puts the magnetic metals Cr, Fe and Co too low in energy beside many of their compounds, so this crystal's energy above the hull may be too high."], "structure": {"cell": {"a": 8.646, "b": 3.804, "c": 9.586, "beta": 111.7}, "sites": [["Tl", "2e", 0.2384, 0.25, 0.2554], ["Co", "2e", 0.0786, 0.25, 0.6079], ["Zr", "2e", 0.6969, 0.25, 0.1657], ["Se", "2e", 0.0984, 0.25, 0.8656], ["Se", "2e", 0.5376, 0.25, 0.8557], ["Se", "2e", 0.7786, 0.25, 0.458]], "relaxed_in": "r²SCAN+rVV10", "starting_structure": "a calculated one from the Alexandria database"}, "values": {"refractive_index_at_long_wavelengths": 3.24, "electronic_permittivity": 10.5, "refractive_index_at_589_nm": 3.74, "refractive_index_at_589_nm_by_polarisation": {"at 29° from a": 3.48, "along b": 3.64, "at 50° from c": 4.11}, "birefringence_at_long_wavelengths": 0.434, "birefringence_at_589_nm": 0.634, "abbe_number": null, "onset_of_direct_absorption_at_1_per_μm_eV": 1.17, "onset_above_band_gap_eV": 0.15, "onset_of_direct_absorption_at_10_per_μm_eV": 1.71, "direct_absorption_at_589_nm_per_μm": 14, "efficiency_of_an_ideal_solar_cell_0.5_μm_thick_by_direct_absorption_percent": 27.8}, "ground_state": {"method": "r²SCAN+rVV10", "program": "dft", "energy_above_hull_meV_per_atom": 5, "magnetic_order": "antiferromagnetic"}, "notes_on_the_results": {"notes": ["Every transition is moved up by 0.41 eV, which makes the least direct gap 1.16 eV, as in HSE06. The band gap in HSE06 is 1.03 eV, and without phonons nothing is absorbed between the two.", "The transition across r²SCAN+rVV10's least direct gap is weak: its Kane energy 2|p|²/m is 0.05 eV, as a mean over polarisations. The first transition at that point whose mean Kane energy is 1 eV or more lies 1.61 eV higher.", "Some polarisation reaches 1 per μm at 1.16 eV, and at 1.40 eV all of them do, a spread of 0.24 eV. The first polarisation lies at 50° from c and the last along b, 90° apart.", "Up to 8 eV, the mean ε₂, smoothed by 0.1 eV, has peaks of 8.1 at 2.4 eV, 9.5 at 3.2 eV and 11 at 5.4 eV.", "Light of 589 nm lies above the direct gap, so the index there is the real part of a complex one, which we haven't tested and which can change fast with the wavelength. The mean index doesn't rise from 656 nm to 486, where it is 3.46 and 3.22, so it has no Abbe number.", "Sunlight (AM1.5G) offers 46.9 mA/cm² above the band gap of 1.03 eV, of which a film 500 nm thick on a mirror, with no reflection at its front, absorbs 41.3 by direct transitions. With only the radiative loss of a perfect absorber with that gap, a film's efficiency would be 27.8%."]}, "run_times": {"this_property": ["HSE06 single point with band energies, 2 runs (24 atoms, 18 k-points, bands at 10 k-points, spin-polarised): 2.4 to 2.5 min each on 32 vCPUs (Intel Xeon).", "PBEsol+U single point, 2 runs (24 atoms, 6 k-points, spin-polarised): 18 to 19 s each on 4 vCPUs (Intel Xeon).", "PBEsol+U search for the lowest filling of the orbitals (24 atoms, 6 k-points, spin-polarised, light settings): 3.5 min on 4 vCPUs (Intel Xeon).", "r²SCAN+rVV10 single point with independent-particle optics (24 atoms, 60 k-points, 327 bands, k·p interpolation between the k-points, spin-polarised): 5.3 min on 16 vCPUs (Intel Xeon).", "r²SCAN+rVV10 single point with independent-particle optics (24 atoms, 60 k-points, 1 k-point for the optics, 76 empty bands, spin-polarised): 4.1 min on 16 vCPUs (Intel Xeon).", "Together these used 5.3 vCPU-hours."]}}